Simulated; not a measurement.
{"formula": "V4GaAsN2", "space_group": "P-6m2", "property": "optical response and colour of a metal", "method": {"name": "r²SCAN", "program": "dft", "known_error": "In our tests on 21 metals, its reflectance near 633 nm missed the measured one by 4 percentage points in the median, but by 19 to 28 in copper, TiN and AuAl₂, and in an earlier test by 38 in VN."}, "notes": ["The spectrum is that of independent particles, without local fields or spin–orbit coupling. The free electrons' damping isn't calculated, but taken as 0.1 eV. The transitions between bands are smeared by 0.1 eV, and their lifetimes, which would smooth peaks and dips, are left out.", "A reflectance is a flat surface's at normal incidence, and the colour is that of its mirror reflection in daylight. They and ε are means over polarisations. The film is free-standing and has that mean ε, and the sunlight is AM1.5G. The sphere is far smaller than the wavelength, and a value for a range is a mean over photon energy.", "These are the figures of the magnetic order that is given, and can change much with that order. The plasma energy and colour can be far off if the moments are false.", "The lowest plasmon is taken as the first energy at which ε₁ rises through zero with an ε₂ under 2, or under 5 if that zero is sharp. The strongest peak of energy loss can lie far higher. Over 8 eV ε₁ often grazes zero, so the plasmon can be many eV wide, and another zero could have counted. Its energy hasn't been tested against measurement.", "The remaining notes are on the crystal's structure and ground state.", "r²SCAN can give a metal moments that are too large, or that the real one lacks, and can choose the wrong order."], "caution": "The crystal's structure or ground state is in some doubt; see the notes after the results.", "values": {"unscreened_plasma_energy_of_free_electrons_eV": 3.39, "least_unscreened_plasma_energy_over_polarisations_eV": 2.58, "polarisation_of_plasmon_and_onset": "across c", "lowest_plasmon_eV": 17.03, "interband_onset_eV": null, "reflectance_percent": {"450 nm": 49, "550 nm": 56, "633 nm": 53, "650 nm": 54}, "permittivity_at_633_nm": {"ε1": -0.39, "ε2": 20}, "interband_ε2": {"0.5 eV": 56, "0.75 eV": 59, "1 eV": 48, "1.25 eV": 36, "1.5 eV": 28, "2 eV": 20, "3 eV": 15, "5 eV": 13}, "plasmonic_quality_−ε1/ε2_at_633_nm": 0.02, "colour_CIELAB": {"L*": 79, "a*": -2, "b*": 5, "C*": 5}, "sunlight_absorbed_by_an_opaque_piece_percent": 41, "daylight_through_a_10_nm_film_percent": 23, "width_of_hyperbolic_range_eV": 0.0, "absorption_of_a_small_sphere_in_water_um2_per_um3": {"400 to 700 nm": 14, "700 to 1350 nm": 4.6}, "mean_interband_ε2_from_800_to_2500_nm": 45}, "structure": {"cell": {"a": 3.015, "c": 12.026}, "sites": [["V", "2g", 0, 0, 0.3448], ["V", "2h", "1/3", "2/3", 0.1733], ["Ga", "1a", 0, 0, 0], ["As", "1d", "1/3", "2/3", 0.5], ["N", "2i", "2/3", "1/3", 0.2576]], "relaxed_in": "r²SCAN", "starting_structure": "a calculated one from the Open Quantum Materials Database"}, "ground_state": {"method": "r²SCAN", "program": "dft", "energy_above_hull_meV_per_atom": 95, "magnetic_order": "ferrimagnetic", "kind_of_order_is_decided_in_this_method": false}, "notes_on_the_results": {"notes": ["The free electrons' plasma energy is 3.39 eV (3.7 across c and 2.6 along c). The plasmon is given for light polarised across c, where the crystal conducts best. That polarisation's ε₁ first rises through zero at 0.67 eV, but with an ε₂ of 46 that is too damped to count as a plasmon. The lowest zero that is sharp, or has little loss, is the plasmon at 17.03 eV.", "For light polarised across c, the ε₂ of the transitions between bands is already over 1 at 0.3 eV, the lowest energy that is looked at, so no onset is given. A clear window, in which it stays under 1 just above the plasmon, is looked for only where the plasmon lies under 5 eV.", "At 633 nm, by axis, ε is 4.0 + 16i across c and −9.2 + 29i along c. Depending on the polarisation, it reflects 47% across c and 66% along c, a contrast of 19 points.", "The absorption of a small sphere of it in water has no strong, clear peak between 0.5 and 5 eV, but rises to 39 μm² per μm³ by 5 eV. The sphere's plasmon needs ε₁ near −3.5 and a small ε₂.", "From 1.83 eV to 3.26 eV, ε₁ is negative for one polarisation and positive for another, and that is the widest of several such stretches. But to count as hyperbolic it has to be larger in size than ε₂ in both, and no such range is 0.05 eV wide. Within that stretch it comes nearest at 2.08 eV, where ε is 6.0 + 19i across c and −10 + 25i along c.", "The remaining notes are on the crystal's structure and ground state.", "The magnetic order is undecided, since the lowest states are too close to rank with confidence."]}, "run_times": {"this_property": ["r²SCAN single point with independent-particle optics (8 atoms, 1,024 k-points, 99 bands, k·p interpolation between the k-points, spin-polarised): 3.6 min on 4 vCPUs (Intel Xeon)."]}}